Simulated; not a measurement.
{"property": "capture of carriers at a defect's level", "host": "monoclinic HfO₂", "formula": "HfO2", "space_group": "P2_1/c", "defect": "Mg on a site of Hf next to N on a site of O", "symbol": "Mg_Hf–N_O", "level": "(+3/+2)", "lies_on": "site 2 of O's 2 kinds (3 Hf at a mean 2.08 Å in the crystal)", "method": "Every value is calculated by DFT, and not measured, in our plane-wave PAW DFT code. Each is under its method's name: the screened hybrid HSE06; DD-r²SCAN, which is r²SCAN with a share of 1/ε∞ = 0.22 of unscreened exact exchange; the middle-range hybrid HISS; or plain r²SCAN, whose gap is too narrow. The cell has 144 sites, on r²SCAN's lattice, with one mean-value k-point and smooth cutoffs centred on 510 eV (HSE06 and HISS) and 540 eV (DD-r²SCAN and r²SCAN). Each charge's start came from a search of many sites, shapes and spins in r²SCAN and HSE06, on an earlier build. HSE06 relaxed those starts. To find two states that a downhill path joins, one charge's structure is then given the other charge and relaxed. Each method relaxed both states at those spins, and followed each along the line through the minima, with closed shells kept unpolarised. Lower electronic states were searched for at both minima's structures, and not at the other points. The points take a looser SCF tolerance than the default, which moved a test's energy by under 0.2 meV. Where the carrier leaves its orbital on the defect, the difference of the two curves is extended as a straight line. Levels have Kumagai and Oba's correction (Phys. Rev. B 89, 195205), and count from that method's own band edges. The ions beyond the cell are added, as a second vibration that a point charge displaces, to the relaxation energies, Huang–Rhys factors, light, barriers and cross-sections. Cross-sections follow Alkauskas, Yan and Van de Walle (Phys. Rev. B 90, 075202), on each method's anharmonic curves. All take HSE06's electron–phonon coupling with the bands within 26 meV of the edge, uncorrected for the cell's charge, and a point charge's Sommerfeld factor at HSE06's harmonic mean mass. That analysis is by our own code. There is no spin–orbit coupling, dispersion term, vibrational entropy or narrowing of the gap by vibrations.", "lab_check": {"result": "This kind missed most of the marks that were set before it was compared with measurements. Only its levels passed. The figures are HSE06's, mostly for Si, Ge and GaN, and no gate oxide or silicon nitride was checked.", "levels": "Passed in HSE06 and DD-r²SCAN, and missed in the other two. 55 of 57 were found, and missed by 0.13 eV on average (10% of the gap), and by up to 0.67. DD-r²SCAN's missed by 0.13, HISS's by 0.18 and r²SCAN's by 0.28. Differences within a host missed by 0.14 eV, which is 90% of their mean size, though those over 0.2 eV had the right sign in 93% of pairs. The only three in oxides (Ga₂O₃ and ZnO) were all about 0.4 eV too shallow (34 to 71% of their depth). HSE06's gaps of GaN and AlN are 8% too narrow, and the other hybrids' 5 to 16% too wide. Oxides' gaps may be further off.", "relaxation_energies": "Missed. 20 were too large by 0.17 eV on average (53% of the measured mean), as an offset and not a factor, and the other hybrids' were larger still. In GaN about 0.07 eV of that comes from how the measured ones are defined. Changes within a host were good to 28%, and those over 0.1 eV had the right sign in 96% of pairs. Ten phonon energies were 37% too low, largely as they leave out the ions beyond the cell.", "light": "Missed. All 16 energies were too low, by 0.45 eV on average (17%; DD-r²SCAN's missed by 12% and HISS's by 11%) and by up to 1.3 in ZnO, though changes over 0.2 eV within a host all had the right sign. Ten widths in GaN were within 11% on average, but their order was unreliable.", "cross_sections": "Missed badly. 30 of 44 got a value. The 16 that release under three times their relaxation energy were off by a median factor of 10, and by up to 10⁵. The other 14 were off by a median factor of about 6,000, and by up to 10¹⁰ or more, nearly all too low, as were all 7 at attractive centres.", "barriers": "Missed. The cross-sections' own had a value for only 11, which missed by 0.02 eV on average, or as much as their size. Of the 16 classical barriers on the curves, 8 were under 0.1 eV, and the rest were 0.12 to 2.3 eV. So a high barrier or a small cross-section here doesn't show that the real capture is slow."}, "known_error": "A random sample, of 69 levels of 25 defects, was repeated in HSE06 in a cell about twice as large, at one k-point. In gaps over 2 eV the levels moved by 0.3% of the gap on average, the relaxation energies by 1.5% of their mean and the barriers by 5% of theirs. In narrower gaps those were 1.3%, 7% and 27%, the last mostly in a few cases. Cross-sections typically moved under twofold, but at worst by over 10⁵ (in Ge). By the later, fuller set of those repeats, about one in nine distances between the minima, and one in seven Huang–Rhys factors, moved by 10% or more. Searching 26 crossings in all coordinates changed their barriers by about 20% of their mean, and lowered 5 by over 0.1 eV. In a small cell, VASP's HSE06 repeated 172 sums of the two relaxation energies to 0.3% of their mean in the wider gaps, and to 0.5% in the narrower. In one more it ended in another electronic state, and was 55% higher. A barrier that rests on an extended curve is rough. Searching 61 defects again, with three times the random moves, found a lower state at 7 of their 183 stable charges (4%).", "definitions": "Q is the mass-weighted distance along the straight line from the higher charge's minimum (x = 0) to the lower's (x = 1). A charge's relaxation energy is its energy at the other's structure above its own minimum. Its phonon energy is from the cell's curvature along Q about that minimum, and its Huang–Rhys factor counts the phonons in its relaxation. A barrier on the curves is the least classical energy at which the two states meet, with the carrier at its band's edge. Tunnelling or a crossing off the line can make a real activation energy far lower, and a repulsive centre's field adds to it. Marcus's is (released − λ)²/4λ, for the mean relaxation energy λ, where the two are within twofold. A capture is inverted if it releases more than the final charge's relaxation energy. Light's energies are vertical ones, between the level and that band's edge. They're given where they lie in the gap and both charges keep the carrier on the defect, and don't show that it glows. A width is at half height, for a Gaussian. It takes one vibration along the line for all those in the cell, and so is narrower than they would give wherever soft and stiff ones both take part. A cross-section is for direct capture by many phonons alone, into one final structure, and is the coefficient over √(3kT/m), with the density-of-states mass. It leaves out capture through excited or hydrogen-like states, other vibrations, Auger capture and light, so a real one can be far larger. The carrier is taken to be in its band, though many oxides trap holes by themselves. A host's atom between the sites, with an empty site beside it, has sometimes just swung aside by about 1 Å, with its bonds whole. A small v is a vacancy.", "notes_with_values_in_HSE06_unless_they_name_another_method": ["In this host HSE06 traps a hole with no defect, about 0.11 eV from its band's edge. So a defect binds one only by as much as its level is deeper than that.", "Some of these results are doubtful; see the notes after them."], "band_gap_eV": {"HSE06": 5.72, "DD-r²SCAN": 6.58, "HISS": 6.58, "r²SCAN": 4.59}, "level_above_valence_band_eV": {"HSE06": 1.23, "DD-r²SCAN": 1.51, "HISS": 1.63, "r²SCAN": 0.44}, "distance_between_the_minima_u½Å": {"HSE06": 6.99, "DD-r²SCAN": 7.01, "HISS": 7.07, "r²SCAN": 6.9}, "longest_move_of_an_atom_Å": {"HSE06": 1.04, "DD-r²SCAN": 1.05, "HISS": 1.06, "r²SCAN": 1.03}, "part_of_each_relaxation_energy_from_ions_beyond_the_cell_eV": 0.28, "states": [{"charge": 3, "net_spin_μB": 0, "structure_in_HSE06": "One Mg lies between the sites, with 5 O at 1.94 to 2.30 Å, 1 N at 2.06 Å and 1 Hf at 2.81 Å. One N lies 0.97 Å from a 7-fold site of Hf, with 2 O at 1.22 to 1.25 Å, 1 Mg at 2.06 Å and 1 Hf at 2.71 Å. A 3-fold site of O is empty, 2.87 Å from the Mg and 1.93 Å from the N. Those two atoms are 2.06 Å apart.", "relaxation_energy_eV": {"HSE06": 1.62, "DD-r²SCAN": 1.67, "HISS": 1.82, "r²SCAN": 1.17}, "phonon_energy_meV": {"HSE06": 27, "DD-r²SCAN": 27, "HISS": 28, "r²SCAN": 26}, "Huang_Rhys_factor": {"HSE06": 53.0, "DD-r²SCAN": 54.0, "HISS": 58.0, "r²SCAN": 37.0}}, {"charge": 2, "net_spin_μB": 1, "structure_in_HSE06": "One Mg lies 0.56 Å from a 7-fold site of Hf, with 5 O at 1.95 to 2.15 Å and 1 N at 2.20 Å. One N lies between the sites, with 2 O at 1.34 to 1.35 Å, 1 Mg at 2.20 Å and 2 Hf at 2.49 to 2.71 Å. A 3-fold site of O is empty, 2.48 Å from the Mg and 1.14 Å from the N. Those two atoms are 2.20 Å apart. Of the host's other atoms, these have drawn apart: Hf–O from 2.04 to 2.80 Å.", "relaxation_energy_eV": {"HSE06": 2.01, "DD-r²SCAN": 2.07, "HISS": 2.13, "r²SCAN": 1.89}, "phonon_energy_meV": {"HSE06": 37, "DD-r²SCAN": 37, "HISS": 39, "r²SCAN": 35}, "Huang_Rhys_factor": {"HSE06": 50.0, "DD-r²SCAN": 51.0, "HISS": 51.0, "r²SCAN": 49.0}}], "electron_capture": {"reaction": "Mg_Hf–N_O(+3) + e⁻ → Mg_Hf–N_O(+2)", "centre": "attractive", "energy_released_eV": {"HSE06": 4.49, "DD-r²SCAN": 5.07, "HISS": 4.95, "r²SCAN": 4.14}, "barrier_on_the_curves_eV": {"HSE06": "not found, as the level stops moving", "DD-r²SCAN": "not found, as the level stops moving", "HISS": "not found, as the level stops moving", "r²SCAN": "not found, as the level stops moving"}, "Marcus's_barrier_eV": {"HSE06": 0.99, "DD-r²SCAN": 1.36, "HISS": 1.12, "r²SCAN": 1.12}, "emitted_light_eV": {"HSE06": 2.48, "DD-r²SCAN": 3.0, "HISS": 2.81, "r²SCAN": 2.26}, "its_width_at_0_K_eV": {"HSE06": 0.38, "DD-r²SCAN": 0.37, "r²SCAN": 0.38}, "no_cross_section": "The curves give none."}, "hole_capture": {"reaction": "Mg_Hf–N_O(+2) + h⁺ → Mg_Hf–N_O(+3)", "centre": "repulsive", "energy_released_eV": {"HSE06": 1.23, "DD-r²SCAN": 1.51, "HISS": 1.63, "r²SCAN": 0.44}, "barrier_on_the_curves_eV": {"HSE06": 0.05, "DD-r²SCAN": 0.01, "HISS": 0.01}, "Marcus's_barrier_eV": {"HSE06": 0.05, "DD-r²SCAN": 0.02, "HISS": 0.02, "r²SCAN": 0.19}, "absorbed_light_that_frees_the_carrier_eV": {"HSE06": 3.24, "DD-r²SCAN": 3.58, "HISS": 3.76, "r²SCAN": 2.33}, "doubts_on_the_cross_section": "In HSE06 and r²SCAN the curves cross close to the minimum at which the coupling was taken, where a coupling that is linear in the move vanishes, so the cross-section may be off tenfold or more, mostly by being too small. A point charge overstates the repulsion of so heavy or weakly screened a carrier.", "direct_multiphonon_cross_section_at_300_K_cm²": {"HSE06": 6.3e-22, "r²SCAN": 2.3e-24}, "in_HSE06": {"coupling_eV_per_u½Å": 0.02, "coupling_taken_at": "Mg_Hf–N_O(+2)", "Sommerfeld_factor_at_300_K": 6.9e-06, "coefficient_at_300_K_cm³_per_s": 4.2e-15, "cross_section_cm²": {"150 K": 9.5e-24, "450 K": 4.8e-21}, "its_activation_energy_near_300_K_eV": 0.14}}, "agreement_between_methods": {"the_level_lies": {"in the gap's lower half": "HSE06, DD-r²SCAN, HISS and r²SCAN"}, "the_electron's_capture_is": {"inverted": "HSE06, DD-r²SCAN, HISS and r²SCAN"}, "the_hole's_capture_is": {"not inverted": "HSE06, DD-r²SCAN, HISS and r²SCAN"}, "range_of_λ_among_the_hybrids_as_percent_of_its_mean": 9}, "atoms_in_HSE06": {"orbital_that_takes_the_carrier": "By Löwdin's projections at x = 0.44 and one k-point, which can make like atoms differ, it has 43% on N1 (mostly p), 24% on O1 (mostly p) and 18% on O2 (mostly p), and 1% on the half of the atoms that is furthest from the defect.", "bonds_and_near_distances_that_change_most_Å_from_+3_to_+2": ["Hf1–N1 3.599 → 2.485", "O1–Mg1 2.899 → 2.147", "O7–Mg1 2.302 → 3.031", "Hf6–O1 2.562 → 2.799", "Hf4–Mg1 2.806 → 3.017", "Hf5–O2 2.386 → 2.230"], "columns": "atom | place at x = 0, in Å from the defect's middle | move to x = 1, in Å | moments at x = 0 and 1, in μB | Bader charges likewise", "nearest_atoms": ["Mg1 | -1.40 -0.63 -0.07 | 0.60 -0.05 0.09 | 0.00 0.02 | 1.73 1.75", "N1 | 0.51 -0.39 0.67 | 0.55 0.84 -0.29 | 0.00 0.50 | 0.51 0.08", "O1 | 1.40 -1.20 0.44 | -0.07 0.35 -0.22 | 0.00 0.20 | -0.67 -0.84", "O2 | 0.67 0.23 1.74 | 0.14 0.38 -0.06 | 0.00 0.16 | -0.70 -0.86", "O3 | -1.05 -2.03 -1.37 | 0.02 -0.01 0.01 | 0.00 0.00 | -1.44 -1.45", "O4 | -1.93 0.74 1.22 | 0.10 -0.09 -0.04 | 0.00 0.00 | -1.46 -1.46", "O5 | -1.38 0.63 -1.56 | 0.07 -0.05 0.04 | 0.00 0.01 | -1.46 -1.45", "O6 | -1.44 -2.07 1.36 | 0.02 -0.01 -0.04 | 0.00 0.00 | -1.42 -1.45", "Hf1 | 2.83 2.19 -0.29 | -0.07 -0.04 0.04 | 0.00 0.03 | 2.72 2.74", "Hf2 | 0.06 1.71 -2.62 | 0.02 -0.01 0.02 | 0.00 0.00 | 2.75 2.75", "O7 | -3.52 -1.44 0.29 | -0.15 -0.14 0.10 | 0.00 0.00 | -1.41 -1.36", "O8 | 1.83 2.63 -2.06 | -0.01 0.02 0.00 | 0.00 0.00 | -1.38 -1.38", "O9 | 1.41 3.45 0.43 | -0.01 0.04 0.01 | 0.00 0.00 | -1.36 -1.36", "Hf3 | 2.45 -0.98 2.45 | -0.17 0.07 -0.08 | 0.00 0.01 | 2.72 2.75", "Hf4 | -2.53 -3.18 -0.35 | 0.00 0.06 0.02 | 0.00 0.00 | 2.77 2.77", "Hf5 | -0.84 1.76 2.77 | 0.05 -0.02 -0.02 | 0.00 0.01 | 2.78 2.79", "Hf6 | 2.71 -3.23 -0.42 | 0.00 0.02 0.00 | 0.00 0.00 | 2.77 2.76"]}, "curves_in_HSE06": {"columns": "x | Q in u½Å | the cell's energy in eV above its own minimum, of Mg_Hf–N_O(+3) | of Mg_Hf–N_O(+2). Brackets mark a point that the curve leaves out, as one charge's electrons are changing their state there or before it, and a dash one that wasn't obtained.", "points": ["-0.61 | -4.25 | 2.617 | 4.319", "-0.47 | -3.26 | 1.421 | 3.185", "-0.33 | -2.28 | 0.628 | 2.455", "-0.21 | -1.44 | 0.228 | 2.071", "0.00 | 0.00 | 0.000 | 1.726", "0.11 | 0.78 | 0.044 | 1.615", "0.22 | 1.55 | 0.147 | 1.499", "0.33 | 2.33 | 0.271 | 1.347", "0.44 | 3.11 | 0.389 | 1.139", "0.56 | 3.88 | 0.499 | 0.875", "0.67 | 4.66 | 0.615 | 0.581", "0.78 | 5.44 | 0.768 | 0.299", "0.89 | 6.22 | 0.995 | 0.085", "1.00 | 6.99 | 1.331 | 0.000", "1.15 | 8.02 | 1.996 | 0.193", "1.25 | 8.76 | 2.679 | 0.633", "1.36 | 9.52 | (3.630) | 1.437", "1.47 | 10.26 | (4.880) | 2.646"]}, "host_crystal": {"primitive_cell_Å": ["5.1136 0.0000 -0.0068", "0.0000 5.1816 0.0000", "-0.8647 0.0000 5.2237"], "supercell_matrix": [[-1, 2, -1], [1, 2, 1], [2, -1, -1]], "nearest_image_Å": 12.4, "means_over_directions_in_r²SCAN": {"optical_permittivity": 4.55, "static_permittivity": 17.6, "mean_longitudinal_optical_phonon_meV": 83}, "masses_of_one_band_and_valley_in_HSE06": {"electron": {"density_of_states": 1.6, "harmonic_mean": 1.3}, "hole": {"density_of_states": 3.1, "harmonic_mean": 2.7}}}, "notes_on_the_results": {"notes_with_values_in_HSE06_unless_they_name_another_method": ["In Mg_Hf–N_O(+3), Mg has left its site.", "At the other charge's structure Mg_Hf–N_O(+3) has a lower electronic state than the one whose values are given: by 0.10 eV in r²SCAN (net spin 0 μB).", "This Mg_Hf–N_O(+2) lies 0.09 eV above the lowest that was found at that charge, and so is metastable. The level between the two charges' lowest states is at 1.15 eV from the valence band's edge.", "In Mg_Hf–N_O(+2), N has left its site.", "In HSE06, DD-r²SCAN, HISS and r²SCAN the level stops moving along the line before it reaches the conduction band. An excited state, which an extended curve may follow, or other motions could still take it there, so this doesn't show that electrons are captured slowly.", "In HSE06, DD-r²SCAN, HISS and r²SCAN an atom moves by over 0.6 Å, so one straight vibration describes the change only roughly."]}, "run_times": ["HSE06 relaxation and search for lower electronic states in our DFT code, 4 runs (144 atoms): 29 to 41 s each on one H100.", "HSE06 in our DFT code: both charges' relaxations, the points of both curves, and the searches for lower electronic states (144 atoms): 347 s on one H100.", "HSE06 relaxation of the perfect supercell, and band edges in the primitive cell, in our DFT code (144 atoms): 19 s on one H200.", "HSE06 electron–phonon couplings with the band edges in our DFT code (144 atoms): 177 s on one H100.", "DD-r²SCAN in our DFT code: both charges' relaxations, the points of both curves, and the searches for lower electronic states (144 atoms): 392 s on one H100.", "DD-r²SCAN relaxation of the perfect supercell, and band edges in the primitive cell, in our DFT code (144 atoms): 17 s on one H200.", "HISS in our DFT code: both charges' relaxations, the points of both curves, and the searches for lower electronic states (144 atoms): 404 s on one H100.", "HISS relaxation of the perfect supercell, and band edges in the primitive cell, in our DFT code (144 atoms): 49 s on one H200.", "r²SCAN in our DFT code: both charges' relaxations, the points of both curves, and the searches for lower electronic states (144 atoms): 1,669 s on 32 vCPUs (AMD EPYC 9755).", "r²SCAN relaxation of the perfect supercell, and band edges in the primitive cell, in our DFT code (144 atoms): 20 s on 32 vCPUs (AMD EPYC)."]}